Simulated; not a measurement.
{"material": "amorphous Si₅₂C₄₈ at 2.292 g/cm³", "family": "covalent amorphous films", "design": {"base": "C", "second": "Si", "second_percent": 52, "third": null, "third_percent": 0, "fourth": null, "fourth_percent": 0, "packing": 89}, "nominal_atomic_percent": {"C": 48.0, "Si": 52.0}, "method": "One cell of this glass, which learned potentials quenched from the melt and DFT then relaxed. One cell's values scatter about the glass's. Springs hindered gas molecules from forming while it was hot, and where there is Si they also hinder any O from bonding to C or H. The density is an input. So fast a quench leaves far more dangling bonds than a real film has, and the composition may really crystallise or unmix. VASP then calculated the cells in r²SCAN+rVV10 at one k-point, without spin. A cell counts as relaxed if no force is over 0.15 eV/Å. A learned potential proposes how the ions follow a strain or a field, and directions in which it slides are pinned. That can leave one cell's modulus a fifth too high. The moduli are Voigt's averages, an upper bound. Neighbours are counted within 0.4 Å of the sum of their covalent radii but not across four-membered rings, and their means are over the atoms other than hydrogen. The mean bond length averages each kind of bond's median, and leaves out bonds to hydrogen. The formation energy is from the elements' crystals and molecules, whose runs had their own cutoff and k-meshes, with no correction. The electrons' responses are plain r²SCAN's. The spectrum is of independent electrons on a finer mesh, with the empty bands raised by HSE06's shift. The index is at 633 nm, from ε∞ in a finite field, with that spectrum's dispersion. A defect's absorption can pull a cell's index below √ε∞.", "check_against_measurements": {"summary": "Against measurements on deposited films, at their measured densities, this method's mean error, and its root-mean-square error in a change, were: Young's modulus 15% high and 31% (9 cases, and 4 with no value); index 31% high and 76% (10 cases, and 7 with no value); dielectric constant κ 4% low and 23% (13 cases, and 1 with no value). Over amorphous materials of all sorts, they were 1% high and 2% for 50 bond lengths, and 1% high and 13% for 53 coordination numbers. The index did no better than predicting no change. No formation energy or thermal conductivity was compared.", "properties": {"Young's modulus": {"bar": "missed, with an error in a change of 31%, against a bar of 22% and 143% for predicting no change", "least_change_taken_as_resolved": "37%"}, "dielectric constant κ": {"bar": "missed, with an error in a change of 23%, against a bar of 15% and 40% for predicting no change", "least_change_taken_as_resolved": "27%"}, "mean bond length": {"bar": "missed, with an error in a change of 2.7% among films, against a bar of 2% and 22% for predicting no change", "least_change_taken_as_resolved": "4%"}, "mean coordination number": {"bar": "missed, with an error in a change of 13% (15% among films), against a bar of 10% and 69% for predicting no change", "least_change_taken_as_resolved": "17%"}}, "failed": {"refractive index": "an error in a change of 76%, against a bar of 3.5% and 18% for predicting no change"}}, "atoms_in_the_cell": {"C": 48, "Si": 52}, "density_g_per_cm3": 2.292, "youngs_modulus_gpa": 167.637, "mean_coordination": 3.8, "mean_bond_length_angstrom": 1.94, "formation_energy_ev_per_atom": 0.333, "pressure_gpa": -11.598, "static_dielectric_constant": 12.035, "refractive_index": 2.871, "bulk_modulus_gpa": 71.81, "shear_modulus_gpa": 75.45, "electronic_dielectric_constant": 7.429, "hse06_gap_between_levels_at_gamma_ev": 1.223, "failures": [], "structure_from_the_learned_potential": {"cubic_cell_side_angstrom": 11.385, "positions_angstrom": {"C": [[7.308, 3.267, 0.082], [2.211, 8.906, 6.936], [9.291, 9.638, 6.131], [2.606, 7.348, 11.044], [5.721, 8.535, 10.239], [0.245, 11.378, 7.811], [5.236, 1.711, 7.302], [0.323, 5.974, 1.479], [4.619, 8.842, 4.796], [4.541, 1.809, 1.54], [9.963, 8.323, 2.846], [4.443, 7.008, 8.346], [4.704, 6.936, 2.954], [7.259, 5.341, 8.891], [2.338, 10.35, 10.162], [2.861, 6.273, 5.707], [11.377, 8.473, 9.105], [0.319, 1.465, 10.677], [6.811, 8.19, 7.23], [0.694, 4.486, 4.326], [5.512, 6.028, 11.299], [3.861, 3.515, 4.573], [5.556, 0.216, 10.327], [1.348, 6.25, 8.26], [3.486, 3.916, 7.438], [10.042, 4.382, 10.484], [4.085, 9.865, 1.259], [2.132, 1.703, 5.835], [7.61, 7.407, 4.206], [6.684, 8.794, 1.509], [8.249, 6.417, 0.934], [5.739, 5.892, 5.814], [1.545, 7.611, 3.908], [9.333, 1.844, 9.18], [2.869, 1.363, 8.947], [0.579, 10.415, 4.848], [9.489, 4.397, 2.159], [2.945, 1.779, 0.789], [0.547, 3.136, 8.208], [3.427, 4.583, 1.427], [10.661, 11.325, 1.869], [1.893, 4.306, 10.45], [6.146, 4.588, 2.653], [0.92, 9.174, 1.497], [4.659, 10.257, 7.815], [2.246, 0.26, 3.062], [11.047, 7.302, 5.869], [4.859, 3.26, 10.23]], "Si": [[8.195, 7.788, 2.379], [10.562, 0.481, 9.404], [4.516, 3.473, 2.779], [1.971, 5.61, 0.552], [6.183, 7.903, 5.473], [6.278, 6.314, 7.628], [9.941, 5.489, 0.707], [1.934, 3.136, 4.389], [2.053, 0.871, 10.576], [3.691, 9.916, 6.158], [10.454, 9.646, 1.188], [9.952, 9.549, 9.975], [9.462, 8.15, 4.815], [3.876, 11.163, 9.275], [9.018, 2.75, 10.821], [8.075, 9.588, 7.525], [3.898, 2.382, 6.154], [0.329, 3.314, 10.142], [1.255, 9.805, 8.466], [5.723, 1.95, 11.275], [4.083, 4.932, 5.921], [6.785, 7.405, 0.104], [1.075, 6.12, 5.002], [6.052, 0.179, 7.99], [0.671, 10.626, 2.846], [3.328, 3.477, 11.304], [4.406, 7.112, 10.233], [9.142, 5.244, 8.831], [2.21, 0.057, 4.961], [6.304, 4.55, 10.327], [1.29, 7.312, 9.73], [3.648, 0.198, 1.884], [10.851, 1.49, 0.996], [4.291, 2.652, 8.57], [0.378, 7.674, 2.432], [7.719, 4.429, 1.626], [1.615, 1.93, 2.297], [6.308, 5.941, 4.029], [1.443, 1.537, 7.625], [10.948, 6.97, 7.78], [10.753, 10.665, 6.232], [0.987, 8.648, 5.422], [5.669, 9.927, 0.058], [4.895, 5.672, 1.615], [11.08, 4.684, 2.832], [5.101, 8.733, 2.609], [10.061, 3.161, 8.178], [3.41, 7.383, 4.25], [2.437, 9.192, 0.357], [2.823, 7.141, 7.348], [5.413, 8.651, 8.395], [1.91, 4.458, 8.402]]}}, "structure_relaxed_by_dft": {"cubic_cell_side_angstrom": 11.385, "positions_angstrom": {"C": [[7.263, 3.252, 0.043], [2.203, 8.9, 6.967], [9.32, 9.627, 6.137], [2.596, 7.348, 11.036], [5.748, 8.516, 10.245], [0.236, 0.007, 7.854], [5.238, 1.726, 7.334], [0.306, 5.977, 1.462], [4.612, 8.831, 4.804], [4.542, 1.789, 1.5], [9.954, 8.315, 2.814], [4.452, 6.991, 8.343], [4.736, 6.917, 2.968], [7.262, 5.329, 8.885], [2.303, 10.372, 10.195], [2.852, 6.268, 5.71], [11.349, 8.489, 9.119], [0.226, 1.527, 10.757], [6.812, 8.19, 7.235], [0.704, 4.479, 4.282], [5.492, 6.018, 11.31], [3.876, 3.515, 4.599], [5.546, 0.206, 10.3], [1.33, 6.255, 8.259], [3.482, 3.928, 7.448], [9.987, 4.44, 10.422], [4.112, 9.834, 1.238], [2.131, 1.703, 5.867], [7.624, 7.408, 4.204], [6.696, 8.798, 1.508], [8.212, 6.387, 0.947], [5.742, 5.89, 5.805], [1.554, 7.599, 3.909], [9.315, 1.921, 9.034], [2.846, 1.37, 8.977], [0.627, 10.414, 4.884], [9.512, 4.306, 2.083], [2.984, 1.774, 0.816], [0.553, 3.135, 8.212], [3.397, 4.564, 1.443], [10.719, 11.28, 1.949], [1.85, 4.302, 10.454], [6.142, 4.559, 2.64], [0.941, 9.18, 1.526], [4.642, 10.244, 7.852], [2.359, 0.214, 3.127], [11.041, 7.308, 5.844], [4.825, 3.269, 10.226]], "Si": [[8.182, 7.784, 2.375], [10.496, 0.516, 9.434], [4.52, 3.462, 2.79], [1.958, 5.597, 0.556], [6.165, 7.896, 5.475], [6.251, 6.304, 7.606], [9.913, 5.5, 0.686], [1.959, 3.14, 4.442], [2.015, 0.886, 10.603], [3.699, 9.899, 6.198], [10.47, 9.616, 1.228], [9.893, 9.56, 9.968], [9.462, 8.152, 4.805], [3.845, 11.155, 9.298], [8.704, 3.056, 10.311], [8.069, 9.597, 7.513], [3.902, 2.388, 6.19], [0.26, 3.337, 10.116], [1.241, 9.83, 8.487], [5.695, 1.94, 11.236], [4.084, 4.939, 5.931], [6.757, 7.39, 0.113], [1.076, 6.113, 4.993], [6.027, 0.185, 8.049], [0.761, 10.59, 2.927], [3.298, 3.479, 11.305], [4.401, 7.108, 10.233], [9.151, 5.306, 8.731], [2.266, 0.046, 5.024], [6.237, 4.573, 10.315], [1.276, 7.324, 9.727], [3.726, 0.138, 1.913], [11.266, 1.357, 1.205], [4.258, 2.658, 8.58], [0.381, 7.657, 2.437], [7.719, 4.424, 1.592], [1.809, 1.904, 2.394], [6.299, 5.938, 4.01], [1.439, 1.53, 7.648], [10.962, 7.012, 7.746], [10.759, 10.686, 6.24], [0.995, 8.635, 5.44], [5.691, 9.919, 0.057], [4.882, 5.652, 1.617], [11.082, 4.665, 2.799], [5.117, 8.727, 2.61], [10.089, 3.219, 7.984], [3.42, 7.376, 4.255], [2.442, 9.186, 0.362], [2.826, 7.136, 7.348], [5.419, 8.642, 8.407], [1.906, 4.461, 8.409]]}}, "run_times": ["melt and quenches on learned NEPs in LAMMPS, and an anneal on PET-MAD-S 1.6, 6 runs (100 atoms): 4,670 to 5,058 s each on 4 vCPUs (AMD EPYC).", "r²SCAN+rVV10 relaxation in VASP, 6 runs (100 atoms): 372 to 2,454 s each on 16 vCPUs (AMD EPYC).", "r²SCAN response to a field in VASP, 4 runs (100 atoms): 767 to 2,257 s each on 16 vCPUs (AMD EPYC, Intel Xeon).", "r²SCAN response to a field in VASP (again, by damped steps, as the Born charges had missed their sum rule), 4 runs (100 atoms): 2,135 to 7,849 s each on 16 vCPUs (AMD EPYC, Intel Xeon).", "r²SCAN+rVV10 force constants in VASP, 4 runs (100 atoms): 570 to 889 s each on 16 vCPUs (AMD EPYC).", "r²SCAN+rVV10 elastic constants in VASP, 6 runs (100 atoms): 506 to 1,333 s each on 16 vCPUs (AMD EPYC, Intel Xeon).", "HSE06 levels in VASP, 4 runs (100 atoms): 82 to 129 s each on 16 vCPUs (AMD EPYC, Intel Xeon).", "r²SCAN optical spectrum in VASP, 4 runs (100 atoms): 282 to 467 s each on 16 vCPUs (AMD EPYC, Intel Xeon)."]}